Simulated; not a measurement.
{"formula": "Y2Br5", "space_group": "P2_1/m", "property": "relaxed structure and formation energy", "method": {"name": "r²SCAN+rVV10", "program": "dft", "known_error": "On layered crystals in our tests, it missed measured formation enthalpies by 0.08 eV per atom and volumes by 1.9% on average. Its competing phases and elements may have used any of our builds. Put on one zero, their energies agreed within 0.13 meV per atom in nine of ten, but about one magnetic run in fifty ended in another state."}, "notes": ["The hull is built from a list of measured and predicted phases of these elements, in the same method. Most of those were relaxed by a learned potential and then loosely by DFT, which in a few left the potential's cell as it was.", "In our tests the cohesive energies of 22 transition metals missed by 0.4 eV per atom on average, and a compound carries its elements' errors in proportion.", "A label such as Y1 counts that element's sites, in the structure's order.", "The formation energy is relative to hcp Y (ferromagnetic in r²SCAN+rVV10, unlike the real metal; the moments lower that metal by about 40 meV per Y atom) and solid Br₂.", "Our list of phases has no other structure of this formula, so none was compared.", "Its gap is called direct or indirect in the zone of the magnetic cell, which is twice as large as the crystal's primitive cell and folds its bands.", "r²SCAN+rVV10 can choose the wrong magnetic order, or give one to a crystal that really has none."], "caution": "Some of these results are doubtful; see the notes after them.", "values": {"formation_energy_eV_per_atom": -2.055, "energy_above_hull_meV_per_atom": 0, "cohesive_energy_eV_per_atom": 4.35, "band_gap_eV": 0.67, "gap_is_direct": false, "least_direct_gap_eV": 0.81, "density_g_per_cm3": 4.7, "volume_Å3_per_atom": 29.13, "magnetic_order": "antiferromagnetic", "kind_of_order_is_decided_in_this_method": false, "net_moment_μB_per_formula_unit": 0.0, "dimensions_of_bonding": 2, "is_polar": false, "nearest_neighbours_Å": {"Y–Br": 2.83}, "neighbours": {"Y1 and Y2": "7 Br at 2.83 to 3.09 Å [more Br from 3.92 Å]", "Br1": "2 Y at 2.83 Å (88° apart)", "Br2 and Br3": "3 Y at 2.88 to 2.94 Å", "Br4 and Br5": "3 Y at 2.89 to 3.09 Å"}, "shortest_distances_of_other_pairs_Å": {"Y–Y": 3.94}, "lowest_mixture_of_other_formulas": [{"formula": "YBr3", "space_group": "C2/m", "share_of_atoms": 0.571, "formation_energy_eV_per_atom": -2.13, "structure_is_from": "the Materials Project"}, {"formula": "YBr2", "space_group": "P6_3/mmc", "share_of_atoms": 0.429, "formation_energy_eV_per_atom": -1.941, "structure_is_by_analogy": true}], "energy_above_that_mixture_meV_per_atom": -6}, "structure": {"cell": {"a": 7.918, "b": 3.941, "c": 13.07, "beta": 90.82}, "sites": [["Y", "2e", 0.0848, 0.25, 0.1588], ["Y", "2e", 0.5959, 0.25, 0.6553], ["Br", "2e", 0.1475, 0.25, 0.7784], ["Br", "2e", 0.146, 0.25, 0.3813], ["Br", "2e", 0.4502, 0.25, 0.1845], ["Br", "2e", 0.6409, 0.25, 0.4258], ["Br", "2e", 0.8105, 0.25, 0.9888]], "relaxed_in": "r²SCAN+rVV10", "before_relaxation": {"source": "a calculated one, made by putting other elements into a structure from the Materials Project or the Crystallography Open Database and relaxing it with the learned potential PET-OMat", "space_group": "P2_1/m", "cell": {"a": 8.793, "b": 3.951, "c": 13.756, "beta": 96.73}, "sites": [["Y", "2e", 0.0887, 0.25, 0.1563], ["Y", "2e", 0.605, 0.25, 0.6512], ["Br", "2e", 0.1156, 0.25, 0.7895], ["Br", "2e", 0.1647, 0.25, 0.3729], ["Br", "2e", 0.4271, 0.25, 0.1966], ["Br", "2e", 0.6224, 0.25, 0.4297], ["Br", "2e", 0.8255, 0.25, 0.9811]]}}, "notes_on_the_results": {"notes": ["DFT reaches this structure both by itself and after a learned potential has taken the relaxation's first steps. No distortion of lower symmetry was looked for, except any that an order of spins or orbitals brings, so the crystal may be unstable against one.", "Through its 7 Br, Y1 shares edges with 6 Y. Through its 7 Br, Y2 shares faces with 2 Y, and edges with 4 Y.", "The strongest bonds, judged by their lengths, form layers, and the shortest contact between those is Br–Br at 3.73 Å.", "The magnetic order is undecided, since the lowest states are too close to rank with confidence.", "The gap depends on the order: in r²SCAN+rVV10 and on the same k-points, another state, with a net moment of 1.0 μB per formula unit, has a gap that is 0.21 eV narrower.", "Where a spin is spread over several atoms, as here, the gap in r²SCAN+rVV10 was typically about half of HSE06's in our tests."]}, "run_times": {"relaxation_and_ground_state": ["The learned potential PET-MAD, first guess at the structure, which DFT may not use (14 atoms): 13 s on 4 vCPUs (Intel Xeon).", "r²SCAN+rVV10 single point, 3 runs (14 atoms): from 10 s (36 k-points, light settings) to 18 s (24 k-points, spin-polarised) on 4 vCPUs (Intel Xeon), summing to 44 s.", "r²SCAN+rVV10 single point, 29 runs (spin-polarised): from 6 s (14 atoms, 40 k-points, light settings) to 29 s (14 atoms, 128 k-points) on 16 vCPUs, summing to 6.0 min.", "r²SCAN+rVV10 relaxation, 7 runs (spin-polarised): from 9 s (14 atoms, 24 k-points, 2 steps) to 29 s (28 atoms, 56 k-points, 2 steps) on 16 vCPUs (Intel Xeon), summing to 2.2 min.", "r²SCAN+rVV10 single point with band energies, 3 runs (28 atoms, 56 k-points, spin-polarised): from 41 s (bands at 57 k-points) to 97 s (bands at 67 k-points) on 16 vCPUs (Intel Xeon), summing to 3.2 min.", "Together these used 3.1 vCPU-hours."]}}